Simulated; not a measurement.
{"material": "amorphous SiO₂/largely crystalline HfO₂ with an oxide layer of 75% Sn and 25% Tc", "family": "dipole layers between amorphous silica and largely crystalline hafnia", "design": {"dopant": "Tc", "codopant": "Sn", "share": 75}, "added_cations_1e14_per_cm2": {"Sn": 5.44, "Tc": 1.81}, "method": "Learned potentials made this structure. NEP89 quenched the two films, and PET-MAD relaxed them, and then, with every mass set to 25 u, melted the middle of the stack at 5000 K, held it at 3200 K for 4.5 ps, cooled it to 1400 K in 9 ps and then to 100 K, and relaxed it. r²SCAN at 500 eV (PAW, Γ point, dipole correction) then relaxed it for up to 12 steps, towards 0.12 eV/Å. Atoms tagged 0 stayed where the potentials put them, and those tagged 2 moved as one body. The undoped stacks' and crystalline oxides' values were calculated beforehand in the DFT code, with the same PAW files. A threshold shift is the vacuum step of a blank, which is the same stack with a layer of HfO₂, less this stack's. In trials with Tc alone, no chain of bonds joined the silica to the hafnia in 8 of 11 cells. The shift of such a cell is that of two separate faces with the oxide between them, and not of a bonded gate stack.", "check_against_measurements": "This method missed its check: for six elements, differences between mean shifts were 0.32 V off, where 0.25 was allowed and predicting no change gives 0.44. That supports a large change's direction, and not its size. The other quantities are unchecked. No measured shift was compared for Sn. No measured shift was compared for Tc.", "limits": "There is no silicon channel, gate metal or fixed charge, and the layer was put at the interface by hand. The potentials have no explicit long-range electrostatics. PET-MAD's energies favour large dipoles more than r²SCAN's do, so it probably exaggerates differences between layers. The slab's free faces can set its gap. The melt's height is fixed by an assumed volume for each oxide, which the added thickness mostly repeats.", "note": "This is one small glass. Its step scatters from glass to glass by 0.6 to 1.2 V, depending on the layer, so only the mean of many is a prediction. A state's shares are as the DFT code divides it among the atoms, and another division would give other shares.", "zero_of_the_shifts": "The blank only adds HfO₂ to HfO₂, which should shift nothing, yet its vacuum step lies 0.26 ± 0.05 V from that of the stack with no layer, for an unknown cause. So the zero of these shifts is unsure by about that much, and those from the blank were mostly more negative than the measured ones.", "threshold_shift_of_all_cells_V": {"mean": 0.016, "standard_error": 0.079, "cells": 110, "mean_from_the_stack_with_no_layer": 0.303}, "r2SCAN": {"vacuum_step_hafnia_less_silica_eV": -1.693, "slab_gap_eV": 1.553, "highest_filled_state_shares": {"Si": 0.0, "O": 0.95, "Hf": 0.05, "Sn": 0.0, "Tc": 0.0}, "lowest_empty_state_shares": {"Si": 0.0, "O": 0.48, "Hf": 0.02, "Sn": 0.02, "Tc": 0.48}, "threshold_shift_V": 0.067, "largest_force_left_eV_per_angstrom": 0.104, "dopants": {"Sn": {"effective_coordination_number": 4.91, "oxygen_bond_angstrom": 2.011, "share_of_its_oxygens_on_Si": 0.4, "share_of_its_oxygens_on_Hf": 0.36}, "Tc": {"effective_coordination_number": 3.97, "oxygen_bond_angstrom": 1.723, "share_of_its_oxygens_on_Si": 0.0, "share_of_its_oxygens_on_Hf": 0.38}}, "Si_O_Si_bridges": 44, "oxygens_on_one_Si": 9, "O_O_bonds": 0}, "structure_from_the_learned_potentials": {"cell_angstrom": [10.5, 10.5, 30.0], "elements": "Si Si O O Si O O Si O Si Si Si O O O O Si Si O O O O Si O O O O O Si O Si O O O O O Si O Si O Si O O O O O O O O O Si O Si Si Si Si O Si O O O O O Si Si O O O O O O Si O O O O O O Hf O O O O O Hf O O Hf O Hf O O Hf O O O Hf Hf O Hf Hf O O Hf O O O O Hf Hf O Hf Hf Hf O O O O Hf O O O O O O O Hf O Hf Hf O O Hf O O O O Hf Hf Hf O Hf O O O O O O O Sn O O O O Sn Sn Sn Sn Sn O O O O Tc O O O Tc O O O", "tags": "100111101110010111010010101001011010100111000111111010001110000100111010112212212112222221111121121222211212222121211112221111112122212121211122111111111111111111111111111", "positions_angstrom": [[8.362, 3.276, 14.086], [10.06, 7.42, 6.293], [2.42, 7.739, 7.432], [3.453, 8.148, 9.786], [1.068, 9.757, 12.744], [0.675, 3.602, 9.35], [6.706, 4.122, 10.842], [6.4, 3.985, 6.84], [5.704, 9.778, 10.455], [3.404, 4.754, 11.538], [8.808, 2.0, 11.222], [7.18, 6.887, 5.987], [9.618, 8.591, 7.345], [5.245, 10.203, 19.059], [2.889, 2.609, 8.356], [0.516, 9.31, 9.494], [0.709, 3.378, 10.933], [7.782, 4.229, 9.606], [6.654, 5.325, 5.897], [0.058, 4.633, 11.698], [2.307, 5.9, 5.636], [6.117, 7.909, 5.256], [6.405, 4.697, 12.33], [0.992, 3.598, 6.83], [4.082, 4.395, 10.016], [8.722, 7.001, 5.427], [9.204, 7.737, 11.011], [6.251, 1.048, 8.404], [8.091, 9.01, 7.71], [6.898, 3.982, 13.707], [3.432, 8.661, 8.282], [2.151, 0.67, 10.454], [2.03, 5.974, 19.034], [0.709, 1.144, 8.277], [9.503, 4.41, 14.363], [4.889, 4.062, 7.409], [7.967, 6.746, 10.812], [2.571, 5.163, 8.11], [4.986, 8.916, 5.881], [2.662, 6.178, 11.239], [1.515, 0.051, 9.156], [10.155, 9.915, 11.805], [0.806, 8.001, 5.389], [0.138, 6.085, 7.054], [6.625, 2.439, 6.259], [6.907, 8.757, 12.688], [7.636, 0.951, 10.807], [7.506, 6.041, 12.313], [10.455, 1.967, 11.269], [8.5, 5.653, 9.801], [3.068, 7.731, 11.292], [2.778, 10.134, 8.275], [9.671, 9.171, 10.389], [1.266, 2.675, 8.165], [3.678, 4.028, 8.476], [6.469, 0.862, 6.779], [4.472, 8.047, 12.07], [5.889, 8.518, 11.433], [8.713, 2.99, 9.928], [7.447, 4.266, 8.039], [7.717, 10.283, 6.723], [4.834, 8.659, 7.488], [3.55, 8.438, 5.195], [6.171, 0.779, 10.049], [1.484, 5.181, 6.884], [7.299, 7.582, 7.473], [2.333, 3.309, 11.358], [8.393, 9.437, 9.305], [5.013, 1.692, 10.696], [5.354, 0.035, 5.854], [1.853, 8.498, 12.016], [2.321, 7.546, 5.817], [2.322, 4.295, 21.121], [7.412, 5.859, 19.096], [3.539, 4.387, 24.754], [5.984, 7.881, 24.802], [2.518, 1.066, 21.033], [6.304, 6.129, 22.99], [7.421, 0.881, 23.27], [8.124, 9.939, 18.918], [3.583, 6.126, 22.793], [7.883, 2.683, 19.021], [2.112, 7.689, 21.066], [8.838, 9.629, 22.793], [7.422, 4.38, 23.276], [8.792, 7.882, 24.75], [3.538, 0.882, 24.745], [2.173, 7.878, 23.271], [5.98, 0.877, 24.795], [1.11, 4.052, 19.375], [9.816, 7.031, 13.602], [4.7, 4.596, 20.257], [8.927, 9.425, 20.584], [9.959, 4.634, 20.387], [8.786, 0.883, 24.746], [6.081, 4.754, 17.282], [10.445, 2.72, 16.27], [10.086, 6.129, 24.379], [2.564, 9.522, 18.645], [2.173, 4.38, 23.276], [4.838, 9.627, 24.373], [6.303, 2.631, 22.987], [1.058, 9.63, 22.992], [3.711, 2.655, 20.694], [4.6, 7.377, 19.729], [5.983, 4.376, 24.805], [6.448, 1.405, 17.128], [8.832, 2.634, 22.793], [4.835, 6.128, 24.381], [2.17, 0.881, 23.274], [3.582, 2.637, 22.795], [8.977, 2.757, 20.715], [7.424, 7.879, 23.275], [1.574, 0.805, 19.14], [1.054, 6.129, 22.984], [7.935, 0.898, 21.075], [4.175, 2.464, 13.252], [8.616, 6.006, 16.83], [4.432, 8.637, 18.247], [8.79, 4.387, 24.751], [3.586, 9.627, 22.789], [1.053, 2.63, 22.984], [1.192, 6.34, 15.126], [2.621, 2.677, 18.984], [0.601, 4.282, 17.431], [3.935, 1.769, 15.914], [2.203, 5.955, 16.851], [1.216, 2.826, 14.844], [10.085, 9.629, 24.38], [3.439, 6.181, 20.668], [0.734, 7.877, 24.801], [0.729, 0.881, 24.803], [4.835, 2.63, 24.38], [8.586, 2.421, 15.446], [0.733, 4.377, 24.801], [7.513, 4.301, 21.141], [3.542, 7.88, 24.744], [8.58, 6.185, 20.633], [10.084, 2.63, 24.378], [6.393, 4.144, 19.332], [0.205, 2.227, 19.954], [1.185, 8.101, 19.277], [6.309, 9.628, 22.982], [8.832, 6.131, 22.793], [0.622, 1.304, 17.422], [0.326, 9.887, 19.941], [7.655, 7.918, 21.195], [2.506, 4.807, 13.256], [3.324, 4.538, 16.12], [3.095, 3.349, 14.602], [2.115, 0.475, 12.982], [4.838, 5.028, 12.375], [6.545, 7.394, 10.434], [4.919, 9.656, 16.277], [0.0, 8.0, 15.42], [0.52, 5.353, 13.474], [6.789, 0.854, 19.184], [3.338, 1.471, 11.76], [7.889, 7.534, 13.862], [6.12, 0.822, 14.435], [8.556, 8.444, 15.482], [9.861, 7.562, 19.969], [6.598, 6.455, 15.096], [6.952, 6.234, 16.833], [6.387, 7.692, 17.538], [3.541, 7.307, 17.008], [8.51, 2.392, 12.745], [5.361, 0.781, 15.918], [0.684, 9.427, 14.287], [0.709, 7.701, 17.287], [5.528, 2.265, 19.931]]}, "structure_after_r2SCAN": {"cell_angstrom": [10.5, 10.5, 30.0], "elements": "Si Si O O Si O O Si O Si Si Si O O O O Si Si O O O O Si O O O O O Si O Si O O O O O Si O Si O Si O O O O O O O O O Si O Si Si Si Si O Si O O O O O Si Si O O O O O O Si O O O O O O Hf O O O O O Hf O O Hf O Hf O O Hf O O O Hf Hf O Hf Hf O O Hf O O O O Hf Hf O Hf Hf Hf O O O O Hf O O O O O O O Hf O Hf Hf O O Hf O O O O Hf Hf Hf O Hf O O O O O O O Sn O O O O Sn Sn Sn Sn Sn O O O O Tc O O O Tc O O O", "tags": "100111101110010111010010101001011010100111000111111010001110000100111010112212212112222221111121121222211212222121211112221111112122212121211122111111111111111111111111111", "positions_angstrom": [[8.224, 3.297, 14.043], [10.06, 7.42, 6.293], [2.42, 7.739, 7.432], [3.445, 8.139, 9.776], [1.062, 9.78, 12.692], [0.629, 3.587, 9.334], [6.649, 4.139, 10.814], [6.4, 3.985, 6.84], [5.626, 9.781, 10.388], [3.328, 4.765, 11.522], [8.748, 1.99, 11.211], [7.18, 6.887, 5.987], [9.618, 8.591, 7.345], [4.982, 10.305, 18.853], [2.889, 2.609, 8.356], [0.507, 9.284, 9.468], [0.641, 3.372, 10.916], [7.754, 4.232, 9.604], [6.654, 5.325, 5.897], [-0.031, 4.627, 11.666], [2.307, 5.9, 5.636], [6.117, 7.909, 5.256], [6.318, 4.74, 12.28], [0.992, 3.598, 6.83], [4.045, 4.379, 10.023], [8.722, 7.001, 5.427], [9.161, 7.748, 10.988], [6.251, 1.048, 8.404], [8.091, 9.01, 7.71], [6.793, 4.03, 13.665], [3.432, 8.661, 8.282], [2.089, 0.647, 10.462], [1.772, 6.022, 18.913], [0.709, 1.144, 8.277], [9.401, 4.396, 14.36], [4.889, 4.062, 7.409], [7.922, 6.764, 10.772], [2.571, 5.163, 8.11], [4.986, 8.916, 5.881], [2.59, 6.18, 11.182], [1.497, 0.032, 9.138], [10.145, 9.928, 11.765], [0.806, 8.001, 5.389], [0.138, 6.085, 7.054], [6.625, 2.439, 6.259], [6.855, 8.813, 12.589], [7.59, 0.927, 10.808], [7.418, 6.075, 12.268], [10.393, 1.969, 11.282], [8.482, 5.648, 9.806], [3.032, 7.72, 11.27], [2.778, 10.134, 8.275], [9.661, 9.168, 10.363], [1.266, 2.675, 8.165], [3.678, 4.028, 8.476], [6.469, 0.862, 6.779], [4.441, 8.028, 12.043], [5.827, 8.523, 11.358], [8.66, 2.976, 9.92], [7.447, 4.266, 8.039], [7.717, 10.283, 6.723], [4.834, 8.659, 7.488], [3.55, 8.438, 5.195], [6.137, 0.777, 10.034], [1.484, 5.181, 6.884], [7.299, 7.582, 7.473], [2.261, 3.31, 11.33], [8.382, 9.453, 9.294], [4.982, 1.701, 10.672], [5.354, 0.035, 5.854], [1.827, 8.502, 11.99], [2.321, 7.546, 5.817], [2.016, 4.367, 20.978], [7.127, 5.931, 18.923], [3.22, 4.468, 24.597], [5.665, 7.962, 24.645], [2.221, 1.141, 20.892], [5.984, 6.21, 22.833], [7.101, 0.962, 23.113], [7.867, 10.035, 18.759], [3.264, 6.207, 22.637], [7.579, 2.776, 18.86], [1.801, 7.746, 20.928], [8.518, 9.71, 22.636], [7.102, 4.461, 23.119], [8.472, 7.962, 24.594], [3.218, 0.963, 24.588], [1.853, 7.959, 23.114], [5.66, 0.958, 24.638], [0.806, 4.115, 19.252], [9.689, 7.014, 13.552], [4.401, 4.667, 20.118], [8.62, 9.495, 20.433], [9.647, 4.703, 20.247], [8.466, 0.964, 24.589], [5.822, 4.846, 17.128], [10.281, 2.773, 16.116], [9.766, 6.21, 24.222], [2.284, 9.567, 18.528], [1.853, 4.461, 23.119], [4.518, 9.708, 24.216], [5.983, 2.712, 22.83], [0.738, 9.711, 22.835], [3.416, 2.735, 20.546], [4.322, 7.468, 19.625], [5.664, 4.457, 24.648], [6.3, 1.348, 16.904], [8.512, 2.715, 22.636], [4.515, 6.208, 24.224], [1.85, 0.962, 23.117], [3.263, 2.718, 22.638], [8.665, 2.843, 20.561], [7.105, 7.96, 23.118], [1.284, 0.857, 19.017], [0.734, 6.209, 22.828], [7.616, 0.975, 20.916], [4.1, 2.566, 13.164], [8.4, 6.119, 16.732], [4.156, 8.706, 18.131], [8.47, 4.468, 24.594], [3.266, 9.708, 22.632], [0.733, 2.71, 22.827], [1.097, 6.377, 15.024], [2.318, 2.745, 18.863], [0.377, 4.329, 17.296], [3.772, 1.751, 15.771], [2.035, 5.978, 16.765], [1.094, 2.886, 14.71], [9.765, 9.709, 24.224], [3.15, 6.254, 20.528], [0.415, 7.958, 24.644], [0.409, 0.962, 24.646], [4.515, 2.71, 24.223], [8.403, 2.422, 15.387], [0.413, 4.458, 24.645], [7.19, 4.386, 20.976], [3.222, 7.961, 24.587], [8.273, 6.269, 20.478], [9.764, 2.711, 24.221], [6.08, 4.224, 19.17], [-0.118, 2.29, 19.798], [0.884, 8.163, 19.157], [5.989, 9.709, 22.825], [8.512, 6.212, 22.636], [0.411, 1.344, 17.268], [0.026, 9.946, 19.799], [7.344, 7.994, 21.033], [2.423, 4.84, 13.203], [3.154, 4.53, 16.087], [2.989, 3.377, 14.534], [2.147, 0.467, 12.97], [4.763, 5.09, 12.335], [6.504, 7.405, 10.363], [4.695, 9.627, 16.111], [-0.117, 8.035, 15.299], [0.415, 5.329, 13.439], [6.523, 0.946, 19.001], [3.305, 1.491, 11.71], [7.777, 7.585, 13.784], [5.905, 0.74, 14.236], [8.459, 8.542, 15.359], [9.547, 7.632, 19.804], [6.433, 6.575, 15.0], [6.732, 6.323, 16.748], [6.155, 7.786, 17.427], [3.372, 7.327, 16.897], [8.414, 2.418, 12.714], [5.177, 0.732, 15.734], [0.643, 9.453, 14.226], [0.521, 7.704, 17.17], [5.214, 2.344, 19.718]]}, "run_times": ["melt and quench of 2 cells with the learned potential PET-MAD, 64 runs (171 atoms): 4,347 to 7,940 s each on 4 vCPUs (AMD EPYC).", "r²SCAN relaxation, 126 runs (171 atoms): 133 to 1,594 s each on 16 vCPUs (AMD EPYC, Intel Xeon).", "HSE06 single point, 4 runs (171 atoms): 742 to 1,314 s each on 16 vCPUs (AMD EPYC)."]}